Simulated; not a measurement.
{"formula": "BiPtCr2O8", "space_group": "Cmmm", "property": "magnetic ordering temperature, exchange couplings and magnons", "method": {"name": "r²SCAN linear response, with a classical Monte Carlo", "program": "The DFT code and UppASD 6.0.2"}, "notes": ["These values belong to the calculated collinear order, which may well not be the real one, and another order would have others.", "The spins are turned slightly, with all the electrons free to relax, and the energy is mapped on E = −Σ J e·e over pairs of unit vectors, so a positive J favours parallel spins.", "The response leaves out the U with which the crystal was relaxed.", "The model leaves out anisotropy, which can hold a collinear order against a small gain.", "The Curie–Weiss temperature is much rougher than an ordering temperature, and can have the wrong sign where couplings compete.", "A coupling's neighbours are the number of such pairs that an atom of its first site has, on average.", "The values leave out spin–orbit coupling.", "The remaining notes are on the crystal's structure and ground state.", "r²SCAN+U can choose the wrong magnetic order, or give one to a crystal that really has none."], "caution": "Some of these results are doubtful; see the notes after them.", "structure": {"cell": {"a": 6.439, "b": 6.549, "c": 6.267}, "sites": [["Bi", "2a", 0, 0, 0], ["Pt", "2d", 0, 0, 0.5], ["Cr", "4l", 0, 0.5, 0.2579], ["O", "4g", 0.3206, 0, 0], ["O", "4h", 0.3067, 0, 0.5], ["O", "8n", 0, 0.2003, 0.2624]], "relaxed_in": "r²SCAN+U (U = 1 eV on Cr)", "starting_structure": "a calculated one from the Alexandria database"}, "values": {"curie_temperature_K": null, "mean_field_temperature_K": null, "curie_weiss_temperature_K": 290, "model_keeps_the_order": false, "magnon_bandwidth_meV": null, "mean_spins_with_what_they_induce_μB": {"Cr": 2.5}, "chief_couplings": [{"pair": "Cr–Cr", "distance_Å": 3.04, "neighbours": 1, "J_meV": 33.7}, {"pair": "Cr–Cr", "distance_Å": 3.23, "neighbours": 1, "J_meV": 17.1}, {"pair": "Cr–Cr", "distance_Å": 4.59, "neighbours": 4, "J_meV": -0.6}, {"pair": "Cr–Cr", "distance_Å": 5.62, "neighbours": 4, "J_meV": 0.43}, {"pair": "Cr–Cr", "distance_Å": 6.44, "neighbours": 2, "J_meV": 5.2}, {"pair": "Cr–Cr", "distance_Å": 7.12, "neighbours": 2, "J_meV": 6.1}]}, "ground_state": {"method": "r²SCAN+U", "program": "dft", "energy_above_hull_meV_per_atom": 75, "magnetic_order": "ferromagnetic", "kind_of_order_is_decided_in_this_method": false}, "notes_on_the_results": {"notes": ["An oxide or a halide without a gap is often a false metal, whose couplings can be far from the real crystal's.", "In this calculation it is a metal.", "All of one atom's couplings add up to: Cr +74.9 meV. The model fades them out between 12 and 24 Å, and each sum is of the faded ones, though the chief couplings are given whole.", "Cooled in UppASD, the model ends in another collinear order, 0.89 meV per spin below this order. That gain is 2.3% of the cooled state's energy. In that state the Cr–Cr pairs at 4.59 Å that are parallel in this order have a mean cosine of −1.00, and the Cr–Cr pairs at 5.62 Å that are parallel in this order have a mean cosine of −1.00.", "In a classical Monte Carlo (UppASD) the cooled state orders at 169 K, against 297 K in mean field. Since that state isn't the collinear order that was calculated, neither of its temperatures is given as a value.", "The response is on a k-mesh of 864 points, with a smearing of 0.1 eV.", "A metal's distant couplings converge slowly. In our test on 142 metals of up to 16 atoms, by the force theorem, a k-mesh 1.5 times as fine, with the couplings faded out by 36 Å, changed the mean-field temperature by a median 1%. It changed those stiffnesses and magnon speeds that we would give as values by a median 3%, and one in ten by over 14%, and it reversed the order's stability against small turns in 9 of the metals.", "The remaining notes are on the crystal's structure and ground state.", "The magnetic order is undecided, since the lowest states are too close to rank with confidence.", "The crystal comes out as a metal with its U, which suits insulators: a U favours moments, and an order of charges or orbitals that would open a gap can be missed."]}, "run_times": {"this_property": ["r²SCAN single point (12 atoms, 108 k-points, spin-polarised, light settings): 22 s on 4 vCPUs (Intel Xeon).", "r²SCAN single point with exchange couplings (12 atoms, 864 k-points, spin-polarised): 7.7 min on 8 vCPUs (Intel Xeon).", "UppASD, classical Heisenberg Monte Carlo temperature scan with the model's ground state (2 spins and 886 couplings per cell, supercells of some thousands of spins): 3.9 min on 2 vCPUs (AMD EPYC).", "Together these used 71 vCPU-minutes."]}}